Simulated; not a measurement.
{"formula": "TiTaInC", "space_group": "P-6m2", "property": "relaxed structure and formation energy", "method": {"name": "r²SCAN", "program": "dft", "known_error": "On alloys and other crystals with few anions or none in our tests, it missed measured formation enthalpies by 0.05 eV per atom and volumes by 1.5% on average. Its competing phases and elements may have used any of our builds. Put on one zero, their energies agreed within 0.13 meV per atom in nine of ten, but about one magnetic run in fifty ended in another state."}, "notes": ["A learned potential took the relaxation's first steps, and DFT finished it. No distortion of lower symmetry was looked for, except any that an order of spins or orbitals brings, so the crystal may be unstable against one.", "The values with spin–orbit coupling rest on a further run, with no atom moved. All the others leave it out.", "The hull is built from a list of measured and predicted phases of these elements, in the same method. Most of those were relaxed by a learned potential and then loosely by DFT, which in a few left the potential's cell as it was.", "In our tests the cohesive energies of 22 transition metals missed by 0.4 eV per atom on average, and a compound carries its elements' errors in proportion.", "The states at the Fermi level are averaged over about 0.1 eV.", "A label such as In1 counts that element's sites, in the structure's order.", "The formation energy is relative to ω-Ti (lower in r²SCAN than its usual form), bcc Ta, tetragonal In and graphite.", "Our list of phases has no other structure of this formula, so none was compared."], "values": {"formation_energy_eV_per_atom": -0.668, "energy_above_hull_meV_per_atom": 0, "cohesive_energy_eV_per_atom": 6.33, "band_gap_eV": 0.0, "states_at_fermi_level_per_eV_per_atom": 0.35, "unenhanced_sommerfeld_coefficient_mJ_per_K2_per_mol_of_atoms": 0.82, "density_g_per_cm3": 9.75, "volume_Å3_per_atom": 15.15, "magnetic_order": "none", "formation_energy_with_spin_orbit_eV_per_atom": -0.671, "band_gap_with_spin_orbit_eV": 0.0, "states_at_fermi_level_with_spin_orbit_per_eV_per_atom": 0.36, "dimensions_of_bonding": 3, "is_polar": false, "nearest_neighbours_Å": {"Ti–C": 2.11, "Ta–C": 2.19, "Ti–In": 3.01, "Ta–In": 3.02}, "neighbours": {"Ti": "3 C at 2.11 Å, 3 Ta at 2.97 Å, 3 In at 3.01 Å and 6 Ti at 3.12 Å", "Ta": "3 C at 2.19 Å, 3 Ti at 2.97 Å, 3 In at 3.02 Å and 6 Ta at 3.12 Å", "In1": "6 Ta at 3.02 Å and 6 In at 3.12 Å [anticuboctahedron]", "In2": "6 Ti at 3.01 Å and 6 In at 3.12 Å [anticuboctahedron]", "C": "3 Ti at 2.11 Å and 3 Ta at 2.19 Å [CTi₃Ta₃ octahedron, angles 87 to 95°]"}, "lowest_mixture_of_other_formulas": [{"formula": "Ti4Ta2In3C3", "space_group": "C2/c", "share_of_atoms": 0.75, "formation_energy_eV_per_atom": -0.715, "structure_is_from": "OQMD"}, {"formula": "Ta2C", "space_group": "P-3m1", "share_of_atoms": 0.188, "formation_energy_eV_per_atom": -0.698, "structure_is_from": "the Materials Project"}, {"formula": "In", "share_of_atoms": 0.062}], "energy_above_that_mixture_meV_per_atom": -1}, "structure": {"cell": {"a": 3.118, "c": 14.391}, "sites": [["Ti", "2g", 0, 0, 0.3327], ["Ta", "2h", "1/3", "2/3", 0.1687], ["In", "1a", 0, 0, 0], ["In", "1d", "1/3", "2/3", 0.5], ["C", "2i", "2/3", "1/3", 0.2557]], "relaxed_in": "r²SCAN", "before_relaxation": {"source": "a calculated one from the Open Quantum Materials Database", "space_group": "P-6m2", "cell": {"a": 3.136, "c": 14.441}, "sites": [["Ti", "2g", 0, 0, 0.3326], ["Ta", "2h", "1/3", "2/3", 0.1691], ["In", "1a", 0, 0, 0], ["In", "1d", "1/3", "2/3", 0.5], ["C", "2i", "2/3", "1/3", 0.2551]]}}, "notes_on_the_results": {"notes": ["Through its 3 C, Ti shares edges with 3 Ta, and corners with 6 Ti (Ti–C–Ti 95°) and 3 Ta. Through its 3 C, Ta shares edges with 3 Ti, and corners with 3 Ti and 6 Ta (Ta–C–Ta 91°). That count leaves out In.", "No lower state came from starting with parallel or opposed spins."]}, "run_times": {"relaxation_and_ground_state": ["The learned potential PET-MAD, first guess at the structure, which DFT may not use (8 atoms): 14 s on 4 vCPUs (AMD EPYC).", "r²SCAN single point, 11 runs: from 10 s (8 atoms, 363 k-points, light settings) to 42 s (16 atoms, 242 k-points, spin-polarised, light settings) on 4 vCPUs (AMD EPYC), summing to 3.2 min.", "r²SCAN single point, 2 runs (16 atoms, spin-polarised, light settings): 19 s (216 k-points) and 24 s (288 k-points) on 16 vCPUs (AMD EPYC).", "r²SCAN relaxation (8 atoms, 432 k-points, 5 steps): 20 s on 4 vCPUs (AMD EPYC).", "r²SCAN single point with band energies (8 atoms, 507 k-points, bands at 164 k-points): 26 s on 4 vCPUs (AMD EPYC).", "r²SCAN single point with density of states (8 atoms, 162 k-points, 1,296-point k-mesh for the density of states): 19 s on 4 vCPUs (AMD EPYC).", "r²SCAN+SOC single point with density of states (8 atoms, 162 k-points, 1,296-point k-mesh for the density of states): 17 s on 16 vCPUs (AMD EPYC).", "Together these used 34 vCPU-minutes."]}}